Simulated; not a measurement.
{"formula": "KZr4S8", "space_group": "R-3m", "property": "relaxed structure and formation energy", "method": {"name": "r²SCAN+rVV10", "program": "dft"}, "notes": ["A learned potential took the relaxation's first steps, and DFT finished it. No distortion of lower symmetry was looked for, except any that an order of spins or orbitals brings, so the crystal may be unstable against one.", "The hull is built from a list of measured and predicted phases of these elements, in the same method. Most of those were relaxed by a learned potential and then loosely by DFT, which in a few left the potential's cell as it was.", "In our tests the cohesive energies of 22 transition metals missed by 0.4 eV per atom on average, and a compound carries its elements' errors in proportion.", "The states at the Fermi level are averaged over about 0.1 eV.", "A label such as Zr1 counts that element's sites, in the structure's order.", "The formation energy is relative to bcc K, ω-Zr (lower in r²SCAN+rVV10 than its usual form) and orthorhombic S₈.", "Our list of phases has no other structure of this formula, so none was compared."], "structure": {"cell": {"a": 7.31, "c": 22.897}, "sites": [["K", "3a", 0, 0, 0], ["Zr", "3b", 0, 0, 0.5], ["Zr", "9d", 0.5, 0, 0.5], ["S", "6c", 0, 0, 0.2307], ["S", "18h", 0.1659, 0.8341, 0.5646]], "relaxed_in": "r²SCAN+rVV10", "before_relaxation": {"source": "a calculated one from the Alexandria database", "space_group": "R-3m", "cell": {"a": 7.334, "c": 23.858}, "sites": [["K", "3a", 0, 0, 0], ["Zr", "3b", 0, 0, 0.5], ["Zr", "9d", 0.5, 0, 0.5], ["S", "6c", 0, 0, 0.2288], ["S", "18h", 0.1661, 0.8339, 0.5628]]}}, "values": {"formation_energy_eV_per_atom": -1.823, "energy_above_hull_meV_per_atom": 5, "cohesive_energy_eV_per_atom": 5.63, "band_gap_eV": 0.0, "states_at_fermi_level_per_eV_per_atom": 0.37, "unenhanced_sommerfeld_coefficient_mJ_per_K2_per_mol_of_atoms": 0.88, "density_g_per_cm3": 3.1, "volume_Å3_per_atom": 27.17, "magnetic_order": "none", "dimensions_of_bonding": 3, "is_polar": false, "nearest_neighbours_Å": {"Zr–S": 2.57, "K–S": 3.16}, "neighbours": {"K": "6 S at 3.16 Å", "Zr1": "6 S at 2.57 Å [ZrS₆ octahedron]", "Zr2": "6 S (2 at 2.57 and 4 at 2.58 Å) [ZrS₆ octahedron]", "S1": "3 Zr at 2.57 Å", "S2": "3 Zr (1 at 2.57 and 2 at 2.58 Å) and 1 K at 3.16 Å"}, "shortest_distances_of_other_pairs_Å": {"Zr–Zr": 3.66}, "lowest_mixture_of_other_formulas": [{"formula": "KZr2S4", "space_group": "Pmmn", "share_of_atoms": 0.538, "formation_energy_eV_per_atom": -1.856, "structure_is_by_analogy": true}, {"formula": "ZrS2", "space_group": "P-3m1", "share_of_atoms": 0.462, "formation_energy_eV_per_atom": -1.796, "structure_is_from": "the Materials Project"}], "energy_above_that_mixture_meV_per_atom": 5}, "notes_on_the_results": {"notes": ["Through its 6 S, each Zr shares edges with 6 Zr. That count leaves out K.", "The relaxed crystal is itself among the listed phases, one from Alexandria.", "No lower state came from starting with parallel spins.", "Its Fermi level lies about 0.3 eV above a gap of about 1.3 eV, with 1 electron between them for every 13 atoms."], "on_the_method": {"known_error": "On compounds with a large volume per atom in our tests, it missed measured formation enthalpies by 0.06 eV per atom and volumes by 1.7% on average. Its competing phases and elements may have used any of our builds. Put on one zero, their energies agreed within 0.13 meV per atom in nine of ten, but about one magnetic run in fifty ended in another state."}}, "run_times": {"relaxation_and_ground_state": ["The learned potential PET-MAD, first guess at the structure, which DFT may not use (13 atoms): 22 s on 4 vCPUs (AMD EPYC).", "r²SCAN+rVV10 single point, 2 runs (13 atoms): 12 s (108 k-points, light settings) and 15 s (25 k-points, spin-polarised) on 4 vCPUs (Intel Xeon).", "r²SCAN+rVV10 single point, 3 runs (13 atoms): from 6 s (245 k-points) to 8 s (108 k-points, spin-polarised, light settings) on 16 vCPUs (Intel Xeon), summing to 22 s.", "r²SCAN+rVV10 relaxation (13 atoms, 100 k-points, 5 steps): 12 s on 16 vCPUs (Intel Xeon).", "r²SCAN+rVV10 single point with band energies (13 atoms, 196 k-points, bands at 90 k-points): 14 s on 16 vCPUs (Intel Xeon).", "Together these used 16 vCPU-minutes."]}}